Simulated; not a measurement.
{"formula": "ZnGeO3", "space_group": "R3c", "property": "point defect", "of": {"defect": "interstitial Zn"}, "method": {"name": "r²SCAN supercell at one k-point, searched from several starting structures in PBEsol, relaxed in VASP, given its energies by single points in our DFT code, corrected for its size, and set against HSE06's band edges", "program": "VASP 6.6.1 for the supercells' structures, with our DFT code for their energies, our DFT code for the band edges and the permittivity, and pydefect 0.10.1 for the correction", "known_error": "This sort of defect wasn't checked systematically, but donors' levels deeper than 0.1 eV were 0.4 eV from measured ones on average, and anion vacancies' 0.6 eV; formation energies were 0.5 eV off for Schottky and Frenkel pairs, nearly all in halides, and a like calculation of neutral oxygen vacancies was 0.8 eV off. All those tests but the oxygen vacancies' had VASP's energies for the supercells, and not our DFT code's. The cells weren't relaxed again in our DFT code, which would usually change the energies only slightly."}, "notes": ["Charges from +2 to 0 were calculated, in a supercell of 80 atoms whose images lie 10.0 Å apart. There, at one mean-value k-point, away from Γ, VASP relaxed six defect structures with PBEsol, and then, with r²SCAN, the best at each charge that the defect held. A relaxation stops, often at its first step in the second functional, once it is predicted to gain under 4 meV more in the first or 8 meV in the second, and that gain is counted. One that runs out of steps may have up to 50 meV left. The size correction (after Kumagai and Oba) uses a static permittivity of 14 to 26 by axis.", "Only its likeliest places were calculated, so a lower one may have been missed. Only the nearest neighbours are listed, so longer bonds may be left out. HSE06 often makes so wide a gap too narrow, by a few tenths of an eV or, in the widest, by over 2 eV, so levels may lie further from one edge or both than is given, and one just inside the true gap may be missed. The edges' error also passes into the formation energies of charged states, and of those with a shallow or localised carrier.", "The remaining notes are on the crystal's structure and ground state.", "The gap of an oxide of Zn, Cd, In or tetravalent Sn in r²SCAN is often half the real one."], "caution": "Some of these results are doubtful; see the notes after them.", "values": {"host_band_gap_eV": 3.68, "stable_charges": [2, 1], "further_charges_may_be_stable": true, "transition_levels": [{"charges": "+2/+1", "above_valence_band_eV": null, "below_conduction_band_eV": null}], "formation_energy_with_fermi_level_at_valence_band_top_eV": {"+2": -2.3, "+1": null}, "formation_energy_with_fermi_level_in_mid_gap_eV": 1.38, "growth_for_these_energies": {"favours_the_defect": "most", "chemical_potentials_from_elements_at_0_K_eV": {"Zn": -0.68}, "in_equilibrium_with": ["the phases into which the crystal would decompose, in its place", "elemental Ge", "solid GeO₂ from the Materials Project", "solid Zn₂GeO₄ from Alexandria"]}, "opposite_growth": {"chemical_potentials_from_elements_at_0_K_eV": {"Zn": -2.31}, "in_equilibrium_with": ["the phases into which the crystal would decompose, in its place", "O₂ gas at 1000 K and 1 bar", "solid GeO₂ from the Materials Project", "solid Zn₂GeO₄ from Alexandria"], "adds_to_formation_energy_eV": 1.63}, "unpaired_electrons": {"+2": 0, "+1": 1}}, "structure": {"cell": {"a": 5.016, "c": 13.051}, "sites": [["Zn", "6a", 0, 0, 0], ["Ge", "6a", 0, 0, 0.2238], ["O", "18b", 0.0542, 0.345, 0.2967]], "relaxed_in": "r²SCAN", "starting_structure": "a calculated one from the Open Quantum Materials Database"}, "ground_state": {"method": "r²SCAN", "program": "our DFT code", "energy_above_hull_meV_per_atom": 81, "magnetic_order": "none"}, "notes_on_the_results": {"notes": ["Aligned by the mean electrostatic potential, HSE06's valence-band top lies 0.96 eV below r²SCAN's, and its conduction-band bottom 0.30 eV above r²SCAN's, whose gap is 2.42 eV with the supercell's settings. Unless it is said below, a deep level stays put while those edges move, so its depth changes by that edge's shift.", "The formation energies and levels are from single points in our DFT code with r²SCAN, at the same k-point, on the structures that VASP relaxed: the perfect cell's and the defect's at a charge of +2, and also as the trapped electron distorts it. The elements' energies are our DFT code's too, as the chemical potentials are. The structures, the spins, the orbitals that decide which states count, the band masses and the relaxation that follows a capture are VASP's. So are r²SCAN's own gap and band edges above.", "It isn't known whether the defect can turn negative.", "At a charge of +2, it has 6 O at 2.00 to 2.12 Å, 1 Zn at 2.17 Å and 1 Ge at 2.43 Å. At a charge of +1 the defect has the localised electron. 33% of its orbital is on one Ge, with 41% in all on six O nearby. The Ge's 6 bonds to O, of 1.83 to 2.01 Å, change by between −0.04 and +0.43 Å. The Ge moves 0.34 Å relative to those neighbours. Three other bonds of 2.06 Å, each between one Ge and one O, shorten by 0.19 Å.", "These energies put the crystal 81 meV per atom above its competing phases of other formulas, so it is taken as level with them, which narrows the chemical potentials' range or fixes them. From its element at 0 K, whatever else that would form, it costs 0.68 eV less.", "The following capture's numbers are only for information, and aren't settled, since the energy of one of its two charges isn't. At a charge of +1 the defect can capture a hole from the valence-band top, which frees 3.41 eV. The atoms then move, by 5.9 amu^½ Å in mass-weighted distance, and give 1.56 eV to phonons, so the emission peaks at 1.85 eV. Of that relaxation, 0.38 eV is the correction for the cell's size, mostly for the ions' polarisation beyond it. The motion and its forces are only those within the cell. By the forces that set off that motion, the phonons' mean energy is 54 meV, and so the Huang–Rhys factor is 29. That makes the band 0.68 eV wide at half its height in the cold, and 0.77 eV at 300 K. The two states' parabolas cross 0.55 eV up, which is the classical barrier to capture without light. Any error in HSE06's gap passes into these energies.", "At a charge of +1 the electron is loosely trapped. In our tests such ones came out up to 1.1 eV deeper than in HSE06, so that charge's energy and levels aren't settled. Whether a charge more negative than +1 is stable isn't known, since that turns on an energy that this method can't give.", "These numbers aren't settled, and are only for information. With the Fermi level at the valence-band top, the formation energy came out at 1.11 eV at a charge of +1 and 4.78 eV or less at 0. A bound isn't a run's energy, but that of the next charge with a weakly bound carrier added. A localised carrier's energy is from an orbital of the distorted cell without it, and moves with its band edge from r²SCAN to HSE06. Counted from the valence-band top, the runs put the level (+2/+1) at 3.41 eV.", "O₂ is taken as no richer than at 1000 K and 1 bar, and all else is at 0 K. With the Fermi level less than 1.15 eV above the valence-band top its energy is below zero, so it would form until it had pushed the Fermi level back. No growth is in equilibrium with so unstable a crystal. Its own atoms' chemical potentials are on average 0.08 eV higher than those that are used, and one element's may be many times that, which would shift the formation energies, but not the levels.", "The remaining notes are on the crystal's structure and ground state.", "Another structure of this formula, one from the Materials Project in space group R-3, lies 65 meV per atom below the crystal."]}, "run_times": {"this_property": ["Our DFT code, r²SCAN single point, 4 runs: from 5 s (10 atoms, 98 k-points) to 22 s (81 atoms, 1 k-point, charged cell) on 4 vCPUs (Intel Xeon), summing to 67 s.", "Our DFT code, HSE06 single point (10 atoms, 98 k-points): 15 s on 16 vCPUs (AMD EPYC).", "Our DFT code, r²SCAN single point with band energies (10 atoms, 6×6×6 k-mesh, bands at 4 k-points): 7 s on 4 vCPUs (AMD EPYC).", "Our DFT code, r²SCAN DFPT Γ-point phonons, permittivity and Born charges with their ground state (10 atoms, 162 k-points, further k-points of its own for the field's response): 2.2 min on 4 vCPUs (AMD EPYC 7R43).", "pydefect, finite-size charge corrections, 10 runs: 2 to 3 s each on 4 vCPUs, summing to 23 s.", "Our DFT code, r²SCAN single point with band energies (10 atoms, 6×6×6 k-mesh, bands at 18 k-points): 7 s on 4 vCPUs (Intel Xeon).", "Its runs, timed or not, include those on the perfect crystal, and any on an element, but not those behind its hull of competing phases."]}}